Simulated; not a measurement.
{"formula": "CsTlGeTe3", "space_group": "P-1", "property": "Bader charges", "method": {"name": "r²SCAN+rVV10, with Bader's analysis of the density", "program": "our DFT code", "known_error": "In our tests on over 100 crystals, our DFT code's and VASP's mean charges of an element differed by 0.01 e in the median, and by about 0.3 e at most, in perchlorates, where our DFT code's match a calculation with all the electrons."}, "notes": ["Sites are numbered by element in the order of the structure's list, and are given only where an element's atoms differ by 0.05 e or more.", "A Bader charge is not an oxidation state: in a salt it's usually smaller, and in an alloy it also counts how the atoms share the space.", "Our own script averages the atoms' charges, and gives any maximum of the density on a bond between two like atoms of a non-metal or metalloid to those atoms.", "The values leave out spin–orbit coupling.", "The remaining notes are on the crystal's structure and ground state.", "Without spin–orbit coupling, a narrow gap in r²SCAN+rVV10 of a compound of Sb, Te, Hg or Tl can be too wide as well as too narrow."], "values": {"mean_charges_e": {"Cs": 0.77, "Tl": 0.44, "Ge": 0.44, "Te": -0.55}, "charges_of_unlike_sites_e": {"Te1": -0.57, "Te2": -0.46, "Te3": -0.63}, "mean_basin_volumes_Å3": {"Cs": 39.2, "Tl": 34.8, "Ge": 20.1, "Te": 46.2}}, "structure": {"cell": {"a": 7.508, "b": 7.793, "c": 9.5, "alpha": 74.29, "beta": 68.76, "gamma": 65.11}, "sites": [["Cs", "2i", 0.2231, 0.4381, 0.1576], ["Tl", "2i", 0.3953, 0.8329, 0.3892], ["Ge", "2i", 0.1268, 0.9545, 0.8051], ["Te", "2i", 0.1548, 0.2081, 0.5735], ["Te", "2i", 0.256, 0.9799, 0.0228], ["Te", "2i", 0.3001, 0.618, 0.731]], "relaxed_in": "r²SCAN+rVV10", "starting_structure": "a calculated one from the Open Quantum Materials Database"}, "ground_state": {"method": "r²SCAN+rVV10", "program": "our DFT code", "energy_above_hull_meV_per_atom": 16, "magnetic_order": "none"}, "run_times": {"this_property": ["Our DFT code, r²SCAN+rVV10 single point with Bader charges (12 atoms, 100 k-points): 32 s on 16 vCPUs (Intel Xeon)."]}}